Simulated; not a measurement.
{"material": "amorphous Si₇₅N₂₅ at 2.448 g/cm³", "family": "covalent amorphous films", "design": {"base": "Si", "second": "N", "second_percent": 25, "third": null, "third_percent": 0, "fourth": null, "fourth_percent": 0, "packing": 96}, "nominal_atomic_percent": {"N": 25.0, "Si": 75.0}, "method": "One cell of this glass, which learned potentials quenched from the melt and DFT then relaxed. One cell's values scatter about the glass's. Springs hindered gas molecules from forming while it was hot, and where there is Si they also hinder any O from bonding to C or H. The density is an input. So fast a quench leaves far more dangling bonds than a real film has, and the composition may really crystallise or unmix. VASP then calculated the cells in r²SCAN+rVV10 at one k-point, without spin. A cell counts as relaxed if no force is over 0.15 eV/Å. A learned potential proposes how the ions follow a strain or a field, and directions in which it slides are pinned. That can leave one cell's modulus a fifth too high. The moduli are Voigt's averages, an upper bound. Neighbours are counted within 0.4 Å of the sum of their covalent radii but not across four-membered rings, and their means are over the atoms other than hydrogen. The mean bond length averages each kind of bond's median, and leaves out bonds to hydrogen. The formation energy is from the elements' crystals and molecules, whose runs had their own cutoff and k-meshes, with no correction. The electrons' responses are plain r²SCAN's. The spectrum is of independent electrons on a finer mesh, with the empty bands raised by HSE06's shift. The index is at 633 nm, from ε∞ in a finite field, with that spectrum's dispersion. A defect's absorption can pull a cell's index below √ε∞.", "check_against_measurements": {"summary": "Against measurements on deposited films, at their measured densities, this method's mean error, and its root-mean-square error in a change, were: Young's modulus 15% high and 31% (9 cases, and 4 with no value); index 31% high and 76% (10 cases, and 7 with no value); dielectric constant κ 4% low and 23% (13 cases, and 1 with no value). Over amorphous materials of all sorts, they were 1% high and 2% for 50 bond lengths, and 1% high and 13% for 53 coordination numbers. The index did no better than predicting no change. No formation energy or thermal conductivity was compared.", "properties": {"Young's modulus": {"bar": "missed, with an error in a change of 31%, against a bar of 22% and 143% for predicting no change", "least_change_taken_as_resolved": "37%"}, "dielectric constant κ": {"bar": "missed, with an error in a change of 23%, against a bar of 15% and 40% for predicting no change", "least_change_taken_as_resolved": "27%"}, "mean bond length": {"bar": "missed, with an error in a change of 2.7% among films, against a bar of 2% and 22% for predicting no change", "least_change_taken_as_resolved": "4%"}, "mean coordination number": {"bar": "missed, with an error in a change of 13% (15% among films), against a bar of 10% and 69% for predicting no change", "least_change_taken_as_resolved": "17%"}}, "failed": {"refractive index": "an error in a change of 76%, against a bar of 3.5% and 18% for predicting no change"}}, "atoms_in_the_cell": {"N": 24, "Si": 73}, "density_g_per_cm3": 2.448, "youngs_modulus_gpa": 143.164, "mean_coordination": 3.711, "mean_bond_length_angstrom": 2.116, "formation_energy_ev_per_atom": -0.288, "pressure_gpa": -1.92, "bulk_modulus_gpa": 91.644, "shear_modulus_gpa": 57.744, "hse06_gap_between_levels_at_gamma_ev": 0.505, "failures": ["It gave no response to a field. Its ε∞ was very uneven or far too large, as a level in the gap can make it, and is left out."], "structure_from_the_learned_potential": {"cubic_cell_side_angstrom": 11.742, "positions_angstrom": {"N": [[1.613, 3.983, 9.602], [1.761, 5.795, 5.405], [5.771, 4.306, 3.304], [1.021, 10.683, 3.101], [0.009, 4.46, 7.263], [1.612, 6.452, 8.439], [9.384, 2.797, 0.309], [6.119, 6.859, 2.377], [5.015, 4.049, 0.491], [10.807, 4.409, 10.123], [0.879, 8.284, 4.098], [9.575, 3.415, 3.03], [3.616, 7.252, 3.789], [1.381, 6.053, 2.483], [7.768, 4.904, 1.376], [4.806, 9.269, 2.127], [3.658, 6.759, 1.011], [10.74, 5.097, 1.137], [1.397, 8.512, 1.205], [0.147, 10.07, 5.779], [1.179, 6.077, 11.369], [3.713, 5.687, 10.25], [6.159, 6.408, 11.416], [0.097, 7.51, 6.796]], "Si": [[4.749, 5.824, 8.813], [4.675, 6.599, 5.102], [0.3, 0.564, 3.196], [0.037, 9.227, 9.874], [5.205, 10.169, 3.619], [5.108, 0.59, 2.751], [3.135, 9.408, 7.429], [6.433, 5.848, 3.777], [2.958, 1.067, 5.601], [9.834, 0.148, 2.628], [3.73, 11.125, 8.903], [5.565, 0.675, 7.927], [0.013, 11.426, 8.997], [1.912, 6.841, 1.014], [3.79, 9.331, 10.501], [7.222, 9.857, 11.199], [1.163, 8.134, 8.119], [4.615, 2.606, 11.241], [5.482, 2.617, 6.428], [8.79, 1.216, 0.823], [6.098, 7.746, 6.447], [4.61, 3.493, 4.315], [4.002, 3.886, 7.661], [1.636, 9.652, 11.574], [1.991, 0.717, 9.687], [4.591, 5.703, 11.714], [10.46, 4.522, 4.083], [7.019, 9.524, 5.206], [11.318, 8.475, 5.489], [9.134, 8.49, 4.454], [8.057, 0.208, 10.674], [0.252, 4.734, 2.347], [7.463, 3.842, 7.069], [1.409, 2.217, 1.944], [7.605, 3.651, 9.385], [6.975, 9.136, 8.936], [6.821, 5.817, 9.885], [3.289, 1.862, 3.434], [7.884, 6.186, 6.77], [5.107, 10.033, 0.522], [1.923, 6.805, 3.976], [11.36, 11.449, 6.698], [9.144, 0.399, 7.163], [1.914, 0.344, 0.272], [9.017, 2.424, 6.06], [8.389, 7.24, 8.868], [6.308, 3.862, 1.699], [8.738, 2.025, 3.742], [7.0, 1.745, 2.211], [1.457, 10.036, 4.634], [0.838, 5.935, 6.919], [3.548, 10.483, 5.368], [7.2, 10.833, 7.23], [8.7, 8.384, 0.552], [0.065, 3.658, 8.876], [11.189, 5.654, 11.28], [2.901, 2.845, 9.482], [0.625, 1.398, 5.473], [7.211, 6.547, 1.051], [8.708, 6.184, 4.568], [9.866, 0.986, 9.34], [4.819, 8.164, 8.465], [9.793, 9.462, 2.405], [10.084, 7.651, 10.52], [0.432, 9.159, 2.489], [9.644, 3.127, 10.353], [4.207, 0.497, 0.621], [6.397, 1.73, 9.9], [9.323, 4.092, 1.444], [2.04, 5.613, 9.913], [3.29, 4.875, 5.708], [11.163, 3.374, 5.997], [4.523, 7.555, 2.305]]}}, "structure_relaxed_by_dft": {"cubic_cell_side_angstrom": 11.742, "positions_angstrom": {"N": [[1.666, 4.035, 9.576], [1.774, 5.801, 5.396], [5.792, 4.3, 3.301], [0.997, 10.699, 3.11], [0.034, 4.454, 7.253], [1.62, 6.482, 8.42], [9.379, 2.764, 0.319], [6.122, 6.842, 2.368], [5.021, 4.055, 0.48], [10.848, 4.317, 10.145], [0.878, 8.296, 4.083], [9.564, 3.392, 3.041], [3.622, 7.226, 3.792], [1.372, 6.066, 2.471], [7.769, 4.887, 1.372], [4.804, 9.265, 2.179], [3.661, 6.766, 1.013], [10.739, 5.076, 1.124], [1.413, 8.537, 1.203], [0.149, 10.064, 5.773], [1.178, 6.092, 11.358], [3.725, 5.743, 10.239], [6.176, 6.408, 11.414], [0.092, 7.511, 6.771]], "Si": [[4.768, 5.851, 8.804], [4.678, 6.597, 5.106], [0.263, 0.584, 3.195], [0.037, 9.218, 9.865], [5.209, 10.174, 3.672], [5.088, 0.593, 2.78], [3.137, 9.44, 7.436], [6.445, 5.841, 3.774], [2.916, 1.087, 5.624], [9.798, 0.139, 2.621], [3.675, 11.206, 8.871], [5.563, 0.691, 7.897], [11.731, 11.429, 9.003], [1.909, 6.858, 1.003], [3.803, 9.509, 10.536], [7.193, 9.813, 11.226], [1.155, 8.152, 8.088], [4.614, 2.594, 11.252], [5.529, 2.651, 6.44], [8.749, 1.195, 0.825], [6.115, 7.725, 6.447], [4.639, 3.47, 4.326], [4.041, 3.91, 7.663], [1.619, 9.674, 11.562], [1.944, 0.806, 9.654], [4.596, 5.718, 11.708], [10.469, 4.491, 4.1], [7.045, 9.506, 5.216], [11.312, 8.479, 5.464], [9.146, 8.48, 4.431], [8.03, 0.164, 10.682], [0.244, 4.742, 2.349], [7.492, 3.826, 7.085], [1.408, 2.24, 1.932], [7.608, 3.642, 9.411], [6.953, 9.125, 8.948], [6.826, 5.813, 9.879], [3.267, 1.88, 3.427], [7.905, 6.155, 6.777], [5.135, 10.046, 0.604], [1.919, 6.809, 3.967], [11.346, 11.433, 6.704], [9.134, 0.37, 7.18], [1.883, 0.373, 0.252], [9.042, 2.415, 6.088], [8.397, 7.236, 8.863], [6.305, 3.852, 1.688], [8.712, 2.01, 3.769], [6.982, 1.733, 2.223], [1.465, 10.034, 4.63], [0.837, 5.934, 6.913], [3.527, 10.498, 5.366], [7.183, 10.82, 7.237], [8.716, 8.353, 0.544], [0.133, 3.575, 8.862], [11.196, 5.614, 11.259], [2.95, 2.904, 9.494], [0.585, 1.362, 5.453], [7.225, 6.536, 1.05], [8.723, 6.175, 4.569], [9.806, 0.928, 9.366], [4.833, 8.177, 8.429], [9.792, 9.465, 2.372], [10.106, 7.624, 10.499], [0.42, 9.177, 2.479], [9.633, 3.085, 10.354], [4.151, 0.516, 0.655], [6.383, 1.704, 9.897], [9.324, 4.063, 1.446], [2.05, 5.658, 9.897], [3.289, 4.873, 5.697], [11.188, 3.357, 6.014], [4.526, 7.542, 2.313]]}}, "run_times": ["melt and quenches on learned NEPs in LAMMPS, and an anneal on PET-MAD-S 1.6, 6 runs (97 to 103 atoms): 4,269 to 5,454 s each on 4 vCPUs (AMD EPYC).", "r²SCAN+rVV10 relaxation in VASP, 6 runs (97 to 103 atoms): 321 to 2,234 s each on 16 vCPUs (AMD EPYC).", "r²SCAN response to a field in VASP, 4 runs (97 to 103 atoms): 1,208 to 2,361 s each on 16 vCPUs (AMD EPYC, Intel Xeon).", "r²SCAN+rVV10 force constants in VASP, 3 runs (97 to 103 atoms): 583 to 1,027 s each on 16 vCPUs (AMD EPYC).", "r²SCAN+rVV10 elastic constants in VASP, 6 runs (97 to 103 atoms): 818 to 1,535 s each on 16 vCPUs (AMD EPYC).", "HSE06 levels in VASP, 4 runs (97 to 103 atoms): 105 to 157 s each on 16 vCPUs (AMD EPYC).", "r²SCAN optical spectrum in VASP, 4 runs (97 to 103 atoms): 308 to 857 s each on 16 vCPUs (AMD EPYC, Intel Xeon).", "r²SCAN+rVV10 force constants in VASP, with no result: 500 s on 16 vCPUs (AMD EPYC)."]}